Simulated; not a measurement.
{"formula": "CdH2Cl2", "space_group": "C2/m", "property": "electric field gradients and quadrupole couplings", "method": {"name": "r²SCAN+rVV10", "program": "dft", "known_error": "In our tests on 74 crystals, 83 quadrupole couplings of various elements lay typically 10% from the measured ones, and within 25% four times in five, though small ones can be far off."}, "notes": ["The gradients are for atoms at rest. Vzz is the tensor's principal value of largest size. A coupling is the size of eQVzz/h, for the isotope's tabulated quadrupole moment Q (Stone, IAEA, INDC(NDS)-0833, 2021).", "Our tests had no ²H.", "The remaining notes are on the crystal's structure and ground state.", "The gap in r²SCAN+rVV10 is typically 20 to 30% too narrow, by our tests."], "structure": {"cell": {"a": 6.625, "b": 3.827, "c": 8.081, "beta": 90.6}, "sites": [["Cd", "2a", 0, 0, 0], ["H", "4i", 0.0556, 0, 0.5068], ["Cl", "4i", 0.331, 0, 0.8217]], "relaxed_in": "r²SCAN+rVV10", "starting_structure": "a calculated one from the Alexandria database"}, "values": {"sites": {"Cd": {"Vzz_1e21_V_per_m2": 1.78, "asymmetry": 0.05}, "H": {"Vzz_1e21_V_per_m2": 3.26, "asymmetry": 0.0, "isotope": "2H", "quadrupole_coupling_size_MHz": 0.225, "highest_NQR_line_MHz": 0.169}, "Cl": {"Vzz_1e21_V_per_m2": -2.84, "asymmetry": 0.01, "Vzz_axis": "along c", "isotope": "35Cl", "quadrupole_coupling_size_MHz": 5.61, "highest_NQR_line_MHz": 2.81}}}, "ground_state": {"method": "r²SCAN+rVV10", "program": "dft", "energy_above_hull_meV_per_atom": 11, "magnetic_order": "none"}, "notes_on_the_results": {"notes": ["By Löwdin's projections, Cl's p orbital along the axis of Vzz holds 1.90 electrons, and the two across it 1.87 each on average. These counts move charge from anions to cations, so they compare only between sites with like neighbours, and to about 0.03 electron. In our tests an imbalance of under 0.2 electron followed the gradient poorly."]}, "run_times": {"this_property": ["r²SCAN+rVV10 single point with electric field gradients (5 atoms, 360 k-points): 13 s on 4 vCPUs (Intel Xeon).", "r²SCAN+rVV10 single point (5 atoms, 360 k-points): 16 s on 4 vCPUs (Intel Xeon).", "Together these used 1.9 vCPU-minutes."]}}